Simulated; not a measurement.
{"property": "hyperfine couplings of a paramagnetic defect, as ESR and ENDOR would see them", "host": "β-Ga₂O₃", "formula": "Ga2O3", "defect": "Fe on a site of Ga next to Zr on a site of Ga", "symbol": "Fe_Ga–Zr_Ga", "charge": 0, "spin_S": "2", "lies_on": "site 2 of Ga's 2 kinds (6 O at a mean 2.00 Å in the crystal) and site 2 of Ga's 2 kinds (6 O at a mean 2.00 Å in the crystal)", "method": "Every coupling is calculated by DFT, and not measured, in the plane-wave PAW program VASP 6.6.1 (a patched build), with the tensors as in Szász, Hornos, Marsman and Gali (Phys. Rev. B 88, 075202). Each is under its method's name: the screened hybrid HSE06; DD-PBE0, an unscreened hybrid with a share of 1/ε∞ = 0.265 of exact exchange (with ε∞ from r²SCAN in our DFT code); the meta-GGA r²SCAN; or the GGA PBEsol. With less exact exchange a trapped carrier tends to spread further. The cell has 170 sites, on r²SCAN's lattice from our DFT code, with one mean-value k-point, a cutoff of 405 eV and the PAW files Fe_pv, Ga_d_GW, O and Zr_sv_GW. The starting structure and the spin came from an earlier search over sites, shapes and spins, in r²SCAN and HSE06 in our DFT code. HSE06 relaxed it at that spin, aiming at forces under 0.05 eV/Å. Each method was then made self-consistent at that one structure and spin, from HSE06's orbitals. To show the one k-point's error, which is probably smaller in the hybrids, PBEsol was also run on a 2×2×2 Monkhorst–Pack mesh. The contact term includes VASP's perturbative term for the core's polarisation at Fe and O, which VASP finds with a GGA's potential in every method. It leaves out the frozen core's polarisation at Ga and Zr. No zero-field splitting is given, since this method can't give one for spins on heavier atoms or on separate anions. The calculation is scalar-relativistic, with no spin–orbit coupling, and so has no g shift and no orbital term. It has no vibrations either. Nuclear spins, moments and abundances are from EasySpin's table, after Stone (IAEA INDC(NDS)-0658 and 0650).", "lab_check": "For transition-metal guests' own nuclei, the method missed its check against 28 measured couplings: HSE06's median error in a coupling's size was 39%, with 8 within 30%. DD-PBE0's was 39%, r²SCAN's 51% and PBEsol's 48%. Even the 16 d³ and d⁵ ions of V to Fe, which have little orbital moment, were all too small in size in HSE06, by 30 to 57%. The 5 d⁷ and d⁸ ions of Co, Ni and Cu, whose orbital term is left out, were all too large, by 15 to 216%. For nuclei other than transition-metal guests' own, the method passed its check against 73 measured couplings of 45 centres: HSE06's median error in a coupling's size was 7%, with 65 within 30%. DD-PBE0's was 7%, r²SCAN's 10% and PBEsol's 19%. HSE06's median error in 16 measured quadrupole couplings' sizes was 8%, and 58 of 71 centres had the point group of their source's model. Signs weren't checked, and many of the measured values were read from abstracts or from others' tables. Another 8 measured centres have no finished calculation.", "known_error": "In tests in HSE06 on a few centres, the largest coupling of the atom with the most spin changed by up to 7% in a cell twice as large (5 centres, in SiC, AlN, Si₃N₄ and HfO₂), by up to 3% with a higher cutoff and finer grids (9 centres), and by under 1% when relaxed further (10). In the first two of those tests, weaker couplings changed by up to 11% and 6%. All of those were at the Γ point. For five more centres in smaller cells of InGaZnO₄, In₂O₃ and ZnO, three of them at a mean-value point, the higher cutoff and finer grids changed none by over 4%. In narrower gaps the spin reaches further, and the errors are larger: for Se⁺ in Si, in PBEsol, 512 sites on a mesh changed the nearest Si's coupling by about 20%, and a weaker one by over a factor of two. Each PAW file was tested on a few small radicals or free ions, against all-electron X2C in PySCF in the same functional, with the coupling's operator by our own code. Each isotope below has VASP's error in a for the worst test with s-like spin, and for the worst with pure p or d spin, whose a comes from polarisation alone, where there was such a test. Those errors are percentages of the all-electron HSE06 value, and a positive one lies on the side away from zero. With p or d spin, much of r²SCAN's and PBEsol's difference from HSE06 in a is this error in the core's treatment, so b and the atoms' spins compare the functionals more fairly. The field gradients weren't tested in that way. Quadrupole couplings of B, Zn, Ga, Ge and In may be somewhat off. Searching 61 defects again, with three times the random moves, found a lower state at 7 of their 183 stable charges (4%).", "definitions": "Couplings are for H = S·A·I, with the state's whole spin S, and include the sign of the isotope's magnetic moment. The isotropic part a is the contact term. The axial part b is half of the dipolar principal value of largest size, so an axial tensor has a + 2b along its axis and a − b across it. At g = 2, 28.0 MHz splits a line by 1 mT. Vzz is the electric field gradient's principal value of largest size, and η is |Vxx − Vyy|/|Vzz|. In the methods other than HSE06, b and Vzz are from the principal values whose axes lie nearest to HSE06's. An atom's spin is the net spin, in electrons, of all the space that is nearer to it than to any other atom, so a vacancy's is shared among its neighbours. The parts by angular momentum are those within its PAW sphere, which misses much of a diffuse orbital and can take in some of a neighbour's. Places are in Å from the defect's middle. They and the axes are in the Cartesian frame of the primitive cell below. A small v is a vacancy.", "notes": ["Spin lies in the d shell of Fe. Except in high-spin d⁵ and octahedral d³, the missing orbital term can change its couplings by up to a factor of three, or even their sign.", "A small a of Zr is rough, and wasn't used in finding the point group. The couplings were calculated with VASP's fine grid doubled. "], "structure_in_HSE06": {"in_words": "One Zr lies on a 6-fold site of Ga, with 6 O at 1.96 to 2.23 Å. One Fe lies on a 6-fold site of Ga, with 6 O at 2.00 to 2.24 Å. Those two atoms are 3.00 Å apart.", "atoms_as_element_x_y_z_spin": ["Zr 0.00 1.50 -0.03 -0.01", "Fe 0.00 -1.50 0.03 3.71", "O 0.46 0.09 -1.31 0.03", "O -1.97 -1.44 -0.34 0.06", "O -2.02 1.56 -0.35 0.00", "O 0.42 -3.11 -1.17 0.05", "O 0.34 3.18 -1.18 0.00", "O 1.95 -1.44 0.77 0.05", "O -0.13 0.14 1.56 0.03", "O 1.99 1.60 0.71 0.00", "O -0.13 -3.11 1.49 0.04", "O -0.14 3.16 1.46 0.00"]}, "spin_on_all_atoms_by_element": {"HSE06": {"Fe": 3.71, "Ga": 0.02, "O": 0.28, "Zr": -0.01}, "DD-PBE0": {"Fe": 3.71, "Ga": 0.02, "O": 0.28, "Zr": -0.01}, "r²SCAN": {"Fe": 3.67, "Ga": 0.02, "O": 0.33, "Zr": -0.03}, "PBEsol": {"Fe": 3.59, "Ga": 0.03, "O": 0.41, "Zr": -0.03}, "PBEsol on the mesh": {"Fe": 3.63, "Ga": 0.0, "O": 0.4, "Zr": -0.03}}, "isotopes": {"⁵⁷Fe": {"I": "1/2", "γ/2π_MHz/T": 1.379, "natural_abundance_percent": 2.119, "tests_on_radicals": {"with pure d spin": {"all_electron_a_in_HSE06_MHz": -40.0, "VASP's_error_percent": {"HSE06": -3, "r²SCAN": 23, "PBEsol": 2}}}}, "⁹¹Zr": {"I": "5/2", "γ/2π_MHz/T": -3.975, "Q_barn": -0.176, "natural_abundance_percent": 11.22, "tests_on_radicals": {"with pure d spin": {"all_electron_a_in_HSE06_MHz": 241, "VASP's_error_percent": {"HSE06": 16, "r²SCAN": 58}}, "with s-like spin": {"all_electron_a_in_HSE06_MHz": -255, "VASP's_error_percent": {"HSE06": -12, "r²SCAN": -9, "PBEsol": -10}}, "VASP's_error_in_b_in_HSE06_percent": 0}}, "¹⁷O": {"I": "5/2", "γ/2π_MHz/T": -5.774, "Q_barn": -0.0256, "natural_abundance_percent": 0.038, "tests_on_radicals": {"with s-like spin": {"all_electron_a_in_HSE06_MHz": -275, "VASP's_error_percent": {"HSE06": 3, "r²SCAN": 15, "PBEsol": 6}}, "with pure p spin": {"all_electron_a_in_HSE06_MHz": -58.8, "VASP's_error_percent": {"HSE06": 5, "r²SCAN": 69, "PBEsol": 19}}, "VASP's_error_in_b_in_HSE06_percent": 2}}, "⁶⁹Ga": {"I": "3/2", "γ/2π_MHz/T": 10.248, "Q_barn": 0.171, "natural_abundance_percent": 60.108, "tests_on_radicals": {"with s-like spin": {"all_electron_a_in_HSE06_MHz": 1783, "VASP's_error_percent": {"HSE06": -1, "r²SCAN": -3, "PBEsol": 0}}, "with pure p spin": {"all_electron_a_in_HSE06_MHz": -310, "VASP's_error_percent": {"HSE06": 22, "r²SCAN": 31, "PBEsol": 5}}, "VASP's_error_in_b_in_HSE06_percent": -2}}}, "about_the_shells": "No symmetry was imposed on the runs. The approximate point group has those of the crystal's operations that keep the nearby atoms within 0.07 Å (0.2 Å in a flexible network, if its bonds match), and the main spins and their couplings within 15%, in HSE06 or on a mesh if one was run. Spins and tensors are averaged over it, since the supercell and its k-point often have less symmetry than the defect. Where they split like nuclei by more than that, the group found is too low. A shell is the nuclei of one element that lie about as far from the defect's middle and whose principal values match within about 5% of the largest, by symmetry or by chance. Its values are their mean, and its place, neighbours and axis are those of one of them. Only the defect's own atoms, those with the most spin and the most strongly coupled are given, and none that lies nearly as close to the defect's image in the next cell. The values are for one frozen structure, whose spin can be gathered on fewer atoms than ESR finds. A real centre that hops or tunnels between like distortions shows their average, and one on another of the host's sites may differ.", "approximate_point_group": "C1", "shells": [{"nucleus": "⁵⁷Fe", "count": 1, "role": "the defect's own and the one with the most spin in HSE06", "place_Å": "0.00 -1.50 0.03", "neighbours": "6 O at 2.00 to 2.24 Å", "spin_on_each_atom": {"HSE06": 3.708, "DD-PBE0": 3.712, "r²SCAN": 3.669, "PBEsol": 3.592, "PBEsol on the mesh": 3.626}, "spin_in_its_sphere_in_HSE06": {"s": 0.015, "p": 0.017, "d": 3.646}, "isotropic_a_MHz": {"HSE06": -21.2, "DD-PBE0": -21.4, "r²SCAN": -17.8, "PBEsol": -17.7, "PBEsol on the mesh": -17.8}, "core's_part_of_a_in_HSE06_MHz": -31.3, "axial_b_MHz": {"HSE06": 5.74, "DD-PBE0": 5.76, "r²SCAN": 5.2, "PBEsol": 5.06, "PBEsol on the mesh": 4.79}, "principal_values_in_HSE06_MHz": [-27.9, -25.9, -9.67], "axis_of_b_in_HSE06": "0.98 0.09 0.20"}, {"nucleus": "⁹¹Zr", "count": 1, "role": "the defect's own", "place_Å": "0.00 1.50 -0.03", "from_the_nearest_atom_with_the_most_spin_Å": 3.0, "neighbours": "6 O at 1.96 to 2.23 Å", "spin_on_each_atom": {"HSE06": -0.011, "DD-PBE0": -0.01, "r²SCAN": -0.026, "PBEsol": -0.03, "PBEsol on the mesh": -0.025}, "spin_in_its_sphere_in_HSE06": {"s": -0.001, "d": -0.008}, "isotropic_a_MHz": {"HSE06": -0.21, "DD-PBE0": -0.2, "r²SCAN": -0.7, "PBEsol": -1.38, "PBEsol on the mesh": -1.11}, "axial_b_MHz": {"HSE06": -0.18, "DD-PBE0": -0.18, "r²SCAN": -0.15, "PBEsol": -0.01, "PBEsol on the mesh": -0.16}, "principal_values_in_HSE06_MHz": [-0.56, -0.1, 0.03], "axis_of_b_in_HSE06": "-0.15 0.99 -0.02", "quadrupole_coupling_eQVzz/h_MHz": {"HSE06": 10.7, "DD-PBE0": 10.7, "r²SCAN": 10.9, "PBEsol": 10.3, "PBEsol on the mesh": 10.1}, "η_in_HSE06": 0.68}, {"nucleus": "¹⁷O", "count": 1, "place_Å": "0.42 -3.11 -1.17", "from_the_nearest_atom_with_the_most_spin_Å": 2.05, "neighbours": "2 Ga at 1.80 to 1.89 Å and 1 Fe at 2.05 Å", "spin_on_each_atom": {"HSE06": 0.051, "DD-PBE0": 0.051, "r²SCAN": 0.063, "PBEsol": 0.081, "PBEsol on the mesh": 0.085}, "spin_in_its_sphere_in_HSE06": {"s": 0.005, "p": 0.036}, "isotropic_a_MHz": {"HSE06": -11.8, "DD-PBE0": -11.8, "r²SCAN": -13.7, "PBEsol": -13.1, "PBEsol on the mesh": -12.8}, "core's_part_of_a_in_HSE06_MHz": 1.47, "axial_b_MHz": {"HSE06": -1.85, "DD-PBE0": -1.84, "r²SCAN": -1.99, "PBEsol": -2.06, "PBEsol on the mesh": -2.12}, "principal_values_in_HSE06_MHz": [-15.5, -11.1, -8.88], "axis_of_b_in_HSE06": "-0.29 0.81 0.51", "quadrupole_coupling_eQVzz/h_MHz": {"HSE06": -4.47, "DD-PBE0": -4.47, "r²SCAN": -4.24, "PBEsol": -4.14, "PBEsol on the mesh": -4.11}, "η_in_HSE06": 0.76}, {"nucleus": "¹⁷O", "count": 1, "place_Å": "-1.97 -1.44 -0.34", "from_the_nearest_atom_with_the_most_spin_Å": 2.0, "neighbours": "2 Ga at 1.82 Å and 1 Fe at 2.00 Å", "spin_on_each_atom": {"HSE06": 0.06, "DD-PBE0": 0.059, "r²SCAN": 0.072, "PBEsol": 0.088, "PBEsol on the mesh": 0.091}, "spin_in_its_sphere_in_HSE06": {"s": 0.006, "p": 0.032}, "isotropic_a_MHz": {"HSE06": -13.2, "DD-PBE0": -13.1, "r²SCAN": -16.5, "PBEsol": -15.5, "PBEsol on the mesh": -15.1}, "core's_part_of_a_in_HSE06_MHz": 1.27, "axial_b_MHz": {"HSE06": -1.13, "DD-PBE0": -1.13, "r²SCAN": -1.21, "PBEsol": -1.06, "PBEsol on the mesh": -1.11}, "principal_values_in_HSE06_MHz": [-15.5, -12.8, -11.4], "axis_of_b_in_HSE06": "0.99 -0.02 0.16", "quadrupole_coupling_eQVzz/h_MHz": {"HSE06": 6.07, "DD-PBE0": 6.05, "r²SCAN": 5.9, "PBEsol": 5.88, "PBEsol on the mesh": 5.88}, "η_in_HSE06": 0.33}, {"nucleus": "¹⁷O", "count": 1, "place_Å": "-0.13 -3.11 1.49", "from_the_nearest_atom_with_the_most_spin_Å": 2.17, "neighbours": "3 Ga at 1.84 to 2.03 Å and 1 Fe at 2.17 Å", "spin_on_each_atom": {"HSE06": 0.037, "DD-PBE0": 0.037, "r²SCAN": 0.043, "PBEsol": 0.053, "PBEsol on the mesh": 0.055}, "spin_in_its_sphere_in_HSE06": {"s": 0.004, "p": 0.025}, "isotropic_a_MHz": {"HSE06": -10.1, "DD-PBE0": -10.1, "r²SCAN": -11.4, "PBEsol": -11.4, "PBEsol on the mesh": -11.0}, "core's_part_of_a_in_HSE06_MHz": 1.0, "axial_b_MHz": {"HSE06": -1.97, "DD-PBE0": -1.96, "r²SCAN": -2.14, "PBEsol": -2.33, "PBEsol on the mesh": -2.4}, "principal_values_in_HSE06_MHz": [-14.1, -8.47, -7.87], "axis_of_b_in_HSE06": "-0.01 0.77 -0.64", "quadrupole_coupling_eQVzz/h_MHz": {"HSE06": 3.21, "DD-PBE0": 3.22, "r²SCAN": 3.05, "PBEsol": 2.9, "PBEsol on the mesh": 2.83}, "η_in_HSE06": 0.98}, {"nucleus": "¹⁷O", "count": 1, "place_Å": "1.95 -1.44 0.77", "from_the_nearest_atom_with_the_most_spin_Å": 2.09, "neighbours": "3 Ga at 1.85 to 2.07 Å and 1 Fe at 2.09 Å", "spin_on_each_atom": {"HSE06": 0.05, "DD-PBE0": 0.05, "r²SCAN": 0.06, "PBEsol": 0.069, "PBEsol on the mesh": 0.071}, "spin_in_its_sphere_in_HSE06": {"s": 0.004, "p": 0.03}, "isotropic_a_MHz": {"HSE06": -9.4, "DD-PBE0": -9.37, "r²SCAN": -11.3, "PBEsol": -10.1, "PBEsol on the mesh": -9.62}, "core's_part_of_a_in_HSE06_MHz": 1.24, "axial_b_MHz": {"HSE06": -1.87, "DD-PBE0": -1.85, "r²SCAN": -2.18, "PBEsol": -2.25, "PBEsol on the mesh": -2.33}, "principal_values_in_HSE06_MHz": [-13.1, -7.61, -7.45], "axis_of_b_in_HSE06": "0.92 0.03 0.40", "quadrupole_coupling_eQVzz/h_MHz": {"HSE06": -3.2, "DD-PBE0": -3.2, "r²SCAN": -3.04, "PBEsol": -3.0, "PBEsol on the mesh": -2.95}, "η_in_HSE06": 0.87}, {"nucleus": "¹⁷O", "count": 1, "place_Å": "0.46 0.09 -1.31", "from_the_nearest_atom_with_the_most_spin_Å": 2.14, "neighbours": "1 Ga at 1.82 Å, 1 Zr at 1.96 Å and 1 Fe at 2.14 Å", "spin_on_each_atom": {"HSE06": 0.034, "DD-PBE0": 0.034, "r²SCAN": 0.038, "PBEsol": 0.047, "PBEsol on the mesh": 0.051}, "spin_in_its_sphere_in_HSE06": {"s": 0.004, "p": 0.023}, "isotropic_a_MHz": {"HSE06": -9.97, "DD-PBE0": -9.93, "r²SCAN": -11.3, "PBEsol": -10.8, "PBEsol on the mesh": -10.6}, "core's_part_of_a_in_HSE06_MHz": 0.9, "axial_b_MHz": {"HSE06": -1.56, "DD-PBE0": -1.56, "r²SCAN": -1.63, "PBEsol": -1.63, "PBEsol on the mesh": -1.69}, "principal_values_in_HSE06_MHz": [-13.1, -9.03, -7.78], "axis_of_b_in_HSE06": "0.23 0.82 -0.53", "quadrupole_coupling_eQVzz/h_MHz": {"HSE06": -3.38, "DD-PBE0": -3.37, "r²SCAN": -3.28, "PBEsol": -3.35, "PBEsol on the mesh": -3.36}, "η_in_HSE06": 0.65}, {"nucleus": "⁶⁹Ga", "count": 1, "place_Å": "-3.01 0.02 -0.63", "from_the_nearest_atom_with_the_most_spin_Å": 3.43, "neighbours": "4 O at 1.82 to 1.86 Å", "spin_on_each_atom": {"HSE06": 0.006, "DD-PBE0": 0.005, "r²SCAN": 0.007, "PBEsol": 0.009, "PBEsol on the mesh": 0.008}, "spin_in_its_sphere_in_HSE06": {"s": 0.002, "p": 0.003, "d": 0.001}, "isotropic_a_MHz": {"HSE06": 10.3, "DD-PBE0": 10.0, "r²SCAN": 13.8, "PBEsol": 16.3, "PBEsol on the mesh": 14.0}, "axial_b_MHz": {"HSE06": 0.7, "DD-PBE0": 0.7, "r²SCAN": 0.76, "PBEsol": 0.84, "PBEsol on the mesh": 0.86}, "principal_values_in_HSE06_MHz": [11.7, 9.84, 9.33], "axis_of_b_in_HSE06": "-0.59 0.79 -0.17", "quadrupole_coupling_eQVzz/h_MHz": {"HSE06": 25.0, "DD-PBE0": 25.1, "r²SCAN": 24.2, "PBEsol": 24.0, "PBEsol on the mesh": 23.9}, "η_in_HSE06": 0.74}], "agreement_between_methods": {"about": "Each is against HSE06. The overlap is 1 − Σ|s − s′|/Σ(|s| + |s′|) over all atoms, and is 1 where their spins are the same. The counts and the mean are over the shells above that have a principal value of 5 MHz or more in HSE06, and the mean is of the changes' sizes, in the principal value whose axis lies nearest to that of HSE06's largest. DD-PBE0 has nearly HSE06's share of exact exchange in this host, so their agreement is little test.", "DD-PBE0": {"overlap_of_the_atoms'_spins": 1.0, "shells_with_the_same_sign_of_a": "7 of 7", "same_strongest_shell": true, "mean_change_in_the_largest_principal_value_percent": 1}, "r²SCAN": {"overlap_of_the_atoms'_spins": 0.99, "shells_with_the_same_sign_of_a": "7 of 7", "same_strongest_shell": true, "mean_change_in_the_largest_principal_value_percent": 18}, "PBEsol": {"overlap_of_the_atoms'_spins": 0.96, "shells_with_the_same_sign_of_a": "7 of 7", "same_strongest_shell": true, "mean_change_in_the_largest_principal_value_percent": 18}}, "host_crystal": {"space_group": "C2/m", "primitive_cell_Å": ["0.0000 3.0398 0.0000", "-1.3888 0.0000 5.6410", "6.1283 -1.5199 0.0022"], "supercell_matrix": [[-2, -2, -1], [-4, 1, 0], [1, -1, -2]], "nearest_image_Å": 12.6}, "run_times": ["a rough start in PBEsol or PBEsol+U, an HSE06 relaxation, and the couplings in HSE06 and then in the three other methods, and in PBEsol on a mesh, in VASP (170 atoms): 40,341 s on 32 vCPUs (Intel Xeon)."]}